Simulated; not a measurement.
{"material": "amorphous Ge₂₅Sb₂₅Te₂₆Se₂₄", "family": "infrared chalcogenide glasses", "design": {"base": "Se", "second": "Ge", "second_percent": 25, "third": "Te", "third_percent": 26, "fourth": "Sb", "fourth_percent": 25}, "nominal_atomic_percent": {"Ge": 25.0, "Sb": 25.0, "Se": 24.0, "Te": 26.0}, "method": "One cell of this glass, which learned potentials quenched from the melt and DFT then relaxed. One cell's values scatter about the glass's. The melts were cooled under a load, which was chosen to bring six trial glasses near their measured densities. So fast a quench leaves more disorder than a real glass has, and the composition may really crystallise or unmix. VASP then calculated the cells in r²SCAN+rVV10 at one k-point, without spin. A cell counts as relaxed if no force is over 0.15 eV/Å. A learned potential proposes how the ions follow a strain or a field, and directions in which it slides are pinned. That can leave one cell's modulus a fifth too high. The moduli are Voigt's averages, an upper bound. Neighbours are counted within 0.4 Å of the sum of their covalent radii but not across four-membered rings, and their means are over the atoms. The mean bond length averages each kind of bond's median. The formation energy is from the elements' crystals and molecules, whose runs had their own cutoff and k-meshes, with no correction. The electrons' responses are plain r²SCAN's. The spectrum is of independent electrons on a finer mesh, with the empty bands raised by HSE06's shift. Tauc's line is fitted where α is 100,000 to 400,000 per cm. The index is at 1550 nm, from that spectrum alone. The index leaves out the defects' absorption, below the Tauc gap or under 0.25 eV in r²SCAN. A nearly gapless cell's index can be a fifth from the others'.", "check_against_measurements": {"summary": "Against measurements on chalcogenide films and glasses, this method's mean error, and its root-mean-square error in a change, were: density 3% low and 4% (32 cases, and 1 with no value); Young's modulus 14% low and 20% (32 cases); index 7% high and 11% (18 cases); dielectric constant κ 4% high and 24% (8 cases, and 2 with no value); Tauc gap 22% low and 29% (27 cases). Over amorphous materials of all sorts, they were 1% high and 2% for 50 bond lengths, and 1% high and 13% for 53 coordination numbers. Between like materials the Tauc gap did no better than predicting no change. There were too few cases to judge dielectric constant κ. No formation energy or thermal conductivity was compared.", "properties": {"density": {"bar": "met", "least_change_taken_as_resolved": "10%"}, "Young's modulus": {"bar": "missed, with an error in a change of 20%, against a bar of 13% and 44% for predicting no change", "least_change_taken_as_resolved": "22%"}, "refractive index": {"bar": "missed, with an error in a change of 11%, against a bar of 3.5% and 22% for predicting no change", "least_change_taken_as_resolved": "13%"}, "mean bond length": {"bar": "missed, with an error in a change of 2.7% among films, against a bar of 2% and 22% for predicting no change", "least_change_taken_as_resolved": "4%"}, "mean coordination number": {"bar": "missed, with an error in a change of 13% (15% among films), against a bar of 10% and 69% for predicting no change", "least_change_taken_as_resolved": "17%"}}, "failed": {"Tauc gap, between like materials": "an error in a change of 29%, against a bar of 9% and 24% for predicting no change"}}, "atoms_in_the_cell": {"Ge": 26, "Sb": 26, "Se": 25, "Te": 27}, "density_g_per_cm3": 5.379, "youngs_modulus_gpa": 26.805, "mean_coordination": 2.885, "mean_bond_length_angstrom": 2.674, "formation_energy_ev_per_atom": -0.045, "refractive_index": 4.227, "tauc_gap_ev": 0.861, "bulk_modulus_gpa": 18.629, "shear_modulus_gpa": 10.635, "electronic_dielectric_constant": 14.681, "hse06_gap_between_levels_at_gamma_ev": 0.973, "failures": [], "structure_from_the_learned_potential": {"cubic_cell_side_angstrom": 14.692, "positions_angstrom": {"Ge": [[4.401, 13.225, 7.137], [11.338, 12.956, 8.301], [10.877, 0.542, 7.444], [12.222, 8.283, 13.811], [8.512, 11.246, 1.915], [6.006, 6.872, 7.716], [10.591, 7.192, 8.903], [14.214, 11.657, 8.042], [13.362, 11.414, 0.011], [14.529, 5.377, 0.853], [14.557, 4.019, 2.904], [6.301, 6.9, 11.135], [8.269, 8.035, 8.157], [6.724, 1.747, 14.523], [13.881, 0.641, 8.224], [13.679, 8.487, 3.153], [11.729, 0.728, 5.134], [1.185, 9.729, 8.429], [9.81, 9.248, 2.698], [13.498, 4.86, 5.087], [9.833, 11.643, 14.464], [10.091, 0.253, 1.626], [6.006, 3.504, 9.55], [3.772, 1.232, 12.133], [12.579, 7.55, 11.342], [0.54, 7.719, 1.416]], "Sb": [[2.279, 10.487, 4.1], [5.117, 10.204, 9.052], [14.033, 7.475, 7.543], [6.884, 8.625, 4.25], [3.867, 3.786, 11.21], [10.624, 8.405, 5.157], [3.335, 6.207, 4.324], [13.296, 3.89, 12.382], [11.239, 2.669, 1.027], [2.588, 11.902, 14.666], [8.196, 8.393, 14.032], [10.215, 13.64, 11.499], [2.993, 8.308, 2.287], [9.323, 1.738, 11.092], [1.914, 3.718, 9.129], [4.03, 11.424, 11.48], [2.544, 13.925, 10.74], [3.131, 2.266, 5.429], [2.271, 7.446, 12.048], [14.285, 0.121, 4.489], [5.319, 13.812, 4.67], [8.432, 3.21, 5.998], [7.044, 0.99, 9.539], [8.167, 4.773, 2.614], [2.881, 1.124, 14.676], [5.978, 6.452, 13.759]], "Se": [[11.803, 5.868, 7.326], [4.357, 13.699, 0.443], [12.255, 6.625, 3.542], [7.658, 5.136, 10.197], [13.197, 12.975, 9.862], [4.958, 8.24, 5.973], [0.952, 5.926, 6.079], [12.421, 5.477, 14.393], [12.218, 11.481, 6.662], [4.802, 2.808, 0.676], [11.972, 9.078, 9.546], [11.604, 10.706, 12.974], [10.704, 6.062, 11.036], [12.124, 1.782, 13.346], [14.538, 9.444, 5.129], [9.43, 12.249, 9.428], [3.048, 11.039, 7.455], [9.572, 7.297, 1.289], [11.286, 13.572, 0.03], [3.06, 0.181, 3.892], [6.954, 2.8, 3.918], [6.765, 10.041, 0.73], [6.259, 12.528, 8.429], [6.149, 0.75, 12.361], [14.658, 9.047, 14.186]], "Te": [[8.426, 3.712, 14.427], [0.846, 13.507, 13.104], [11.059, 2.573, 9.036], [3.843, 0.962, 8.041], [0.395, 1.77, 10.417], [10.939, 3.094, 4.382], [0.02, 6.226, 10.095], [10.253, 13.678, 3.917], [13.909, 1.681, 1.898], [7.684, 9.124, 10.543], [5.154, 11.343, 3.383], [8.579, 6.444, 5.285], [8.224, 0.463, 6.861], [5.786, 6.361, 2.412], [5.545, 4.31, 7.07], [4.033, 7.056, 9.68], [1.196, 4.162, 13.649], [2.457, 3.887, 2.778], [7.517, 14.542, 1.426], [0.888, 12.156, 2.256], [8.49, 10.111, 6.5], [0.878, 13.616, 7.005], [1.508, 10.112, 11.114], [4.312, 8.714, 13.586], [12.166, 10.485, 2.376], [8.031, 12.477, 12.781], [0.288, 2.372, 6.096]]}}, "structure_relaxed_by_dft": {"cubic_cell_side_angstrom": 14.787, "positions_angstrom": {"Ge": [[3.665, 13.138, 7.973], [11.35, 13.114, 8.27], [10.855, 0.599, 7.389], [12.331, 8.468, 13.868], [8.576, 11.371, 1.938], [6.05, 6.933, 7.885], [10.704, 7.25, 8.944], [14.318, 11.838, 8.149], [13.606, 11.589, 0.065], [14.501, 5.418, 0.769], [14.619, 4.104, 2.878], [6.398, 6.959, 11.197], [8.377, 8.017, 8.177], [6.831, 1.727, 14.527], [14.001, 0.661, 8.34], [13.774, 8.55, 3.159], [11.746, 0.886, 5.088], [0.985, 9.744, 8.667], [9.869, 9.303, 2.707], [13.636, 4.836, 5.163], [9.961, 11.635, 14.538], [10.129, 0.265, 1.544], [6.117, 3.516, 9.584], [3.886, 1.049, 12.049], [12.709, 7.684, 11.404], [0.542, 7.751, 1.422]], "Sb": [[2.229, 10.497, 4.243], [5.192, 10.177, 9.096], [14.111, 7.452, 7.618], [6.892, 9.06, 4.516], [4.005, 3.668, 11.292], [10.755, 8.332, 5.097], [3.474, 6.251, 4.203], [13.378, 3.876, 12.351], [11.258, 2.699, 0.873], [2.646, 11.879, 0.034], [8.228, 8.588, 14.17], [10.255, 13.708, 11.562], [3.0, 8.428, 2.303], [9.339, 1.69, 11.161], [2.138, 3.495, 9.102], [4.114, 11.382, 11.562], [2.651, 13.734, 10.629], [3.155, 2.404, 5.245], [2.22, 7.432, 12.202], [14.264, 0.196, 4.418], [4.976, 13.75, 5.61], [8.503, 3.398, 6.056], [7.087, 0.957, 9.556], [8.164, 4.952, 2.677], [3.005, 0.967, 14.634], [6.147, 6.483, 13.827]], "Se": [[11.88, 5.839, 7.395], [4.499, 13.667, 0.342], [12.353, 6.677, 3.56], [7.751, 5.151, 10.281], [13.192, 13.266, 9.858], [4.983, 8.253, 6.087], [0.936, 5.969, 6.094], [12.436, 5.52, 14.294], [12.355, 11.633, 6.7], [4.857, 2.742, 0.516], [12.106, 9.155, 9.532], [11.826, 10.845, 13.056], [10.789, 6.221, 11.135], [12.248, 1.738, 13.36], [14.689, 9.475, 5.155], [9.401, 12.462, 9.398], [2.905, 10.691, 7.542], [9.62, 7.382, 1.252], [11.311, 13.668, 14.757], [3.198, 0.172, 3.99], [6.966, 3.007, 3.996], [6.767, 10.195, 0.8], [6.127, 12.443, 8.254], [6.278, 0.627, 12.374], [14.776, 9.183, 14.321]], "Te": [[8.578, 3.667, 14.469], [0.809, 13.403, 13.362], [11.176, 2.474, 9.161], [3.762, 1.406, 7.949], [0.48, 1.716, 10.534], [10.934, 3.205, 4.244], [14.771, 6.316, 10.217], [10.438, 13.791, 3.835], [14.071, 1.698, 1.917], [7.746, 9.173, 10.582], [5.356, 11.608, 3.789], [8.601, 6.523, 5.277], [8.237, 0.582, 6.846], [5.789, 6.477, 2.346], [5.67, 4.384, 7.113], [4.039, 7.076, 9.936], [1.103, 4.092, 13.752], [2.436, 4.098, 2.518], [7.541, 14.738, 1.478], [0.983, 12.216, 2.308], [8.609, 10.181, 6.57], [0.923, 13.727, 7.019], [1.554, 10.143, 11.298], [4.331, 8.61, 13.768], [12.232, 10.524, 2.413], [8.116, 12.48, 12.876], [0.319, 2.403, 5.988]]}}, "run_times": ["melt and quench on a learned NEP in LAMMPS, and an anneal on PET-MAD-S 1.6, 6 runs (96 to 104 atoms): 1,272 to 1,415 s each on 4 vCPUs (AMD EPYC).", "r²SCAN+rVV10 relaxation in VASP, 6 runs (96 to 104 atoms): 899 to 2,007 s each on 16 vCPUs (AMD EPYC).", "r²SCAN response to a field in VASP, with no result, 2 runs: 7,175 to 13,048 s each on 16 vCPUs (AMD EPYC).", "r²SCAN+rVV10 elastic constants in VASP, 6 runs (96 to 104 atoms): 987 to 1,836 s each on 16 vCPUs (AMD EPYC).", "HSE06 levels in VASP, 4 runs (96 to 104 atoms): 160 to 229 s each on 16 vCPUs (AMD EPYC, Intel Xeon).", "r²SCAN optical spectrum in VASP, 4 runs (96 to 104 atoms): 539 to 778 s each on 16 vCPUs (AMD EPYC).", "r²SCAN response to a field in VASP, 2 runs (104 atoms): 2,821 to 10,942 s each on 16 vCPUs (AMD EPYC).", "r²SCAN+rVV10 force constants in VASP (104 atoms): 785 s on 16 vCPUs (AMD EPYC)."]}